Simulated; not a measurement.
{"formula": "RhZn2In", "space_group": "I4/mmm", "property": "orbital make-up of the electronic states", "method": {"name": "r²SCAN, with Löwdin's projections of the states", "program": "our DFT code", "known_error": "In our tests on 61 crystals, our DFT code and VASP agreed within 0.05 eV on a centre and 1 point on a share nine times in ten, but another choice of orbitals often changes a share by 10 to 60% of itself, and typically moves a centre by 0.1 eV, or by 0.3 for an early metal's d and 0.7 for a metal's p."}, "notes": ["Our DFT code projects the states on free atoms' orbitals, made orthogonal by Löwdin's method, and our own script averages over energy, so counts and shares are approximate.", "A shell's centre is the mean energy of the middle 80% of its filled states, over all its element's atoms, and its marks are the means around their 10% and 90% points. Its count includes its share of the bonds, so a formally empty shell has one too.", "In our tests against measurement (in arXiv:1505.05245 and arXiv:2007.11150), r²SCAN put the d states of Zn and Cd 1.6 to 3.2 eV too high.", "Energies are from the Fermi level, and states are counted down to −12 eV, or −17 for Zn 3d, In 5s and In 5p. A shell may have gaps between its marks, so its centre is a mean and needn't be a level. Weight in a distant band can pull a mark far out, and the centre too.", "Densities of states are of both spins, and are converged to about 5%, except beside narrow peaks and in dips. Those at the Fermi level are averaged over about 0.1 eV, so beside a steep edge they take in its tail.", "The rest of the states lies in shells that aren't named, such as most elements' outer s, or in no orbital, as between the atoms. Most metals' empty p shells aren't projected on, so their neighbours' counts and shares take in part of that weight.", "These states are calculated without spin–orbit coupling, which would split In 5p."], "values": {"filled_shells": {"Rh 4d": {"electrons_per_atom": 8.7, "centre_eV": -2.4, "lower_mark_eV": -4.4, "upper_mark_eV": -1.1}, "Zn 3d": {"electrons_per_atom": 10.0, "centre_eV": -7.69, "lower_mark_eV": -8.1, "upper_mark_eV": -7.2}, "In 5s": {"electrons_per_atom": 1.3, "centre_eV": -6.72, "lower_mark_eV": -9.4, "upper_mark_eV": -1.8}, "In 5p": {"electrons_per_atom": 2.7, "centre_eV": -4.22, "lower_mark_eV": -8.0, "upper_mark_eV": -1.0}}, "states_at_the_fermi_level_per_eV_per_atom": 0.27, "mean_states_per_eV_per_atom_in_ranges_from_the_fermi_level": {"−1.5 to 0 eV": 0.5, "−0.3 to 0 eV": 0.3, "0 to 0.3 eV": 0.24, "0 to 1.5 eV": 0.24}, "shares_at_the_fermi_level_percent": {"Rh 4d": 39, "In 5p": 24, "In 5s": 9, "Zn 3d": 1, "the rest": 26}, "states_at_the_fermi_level_per_eV_per_atom_of_its_element": {"Rh 4d": 0.42, "Zn 3d": 0.005, "In 5s": 0.1, "In 5p": 0.26}}, "structure": {"cell": {"a": 3.829, "c": 8.397}, "sites": [["Rh", "2a", 0, 0, 0], ["Zn", "4d", 0, 0.5, 0.25], ["In", "2b", 0, 0, 0.5]], "relaxed_in": "r²SCAN", "starting_structure": "a calculated one from the Alexandria database"}, "ground_state": {"method": "r²SCAN", "program": "our DFT code", "energy_above_hull_meV_per_atom": 100, "magnetic_order": "none"}, "notes_on_the_results": {"notes": ["Within 1.5 eV of the Fermi level the density of states, per eV and atom and averaged over about 0.1 eV, is highest (1.12) at −1.35 eV. Within 1.5 eV of the Fermi level it is lowest (0.19) at +0.70 eV."]}, "run_times": {"this_property": ["Our DFT code, r²SCAN single point with density of states (4 atoms, 10×10×10 k-mesh, 19×19×19 k-mesh for the density of states): 38 s on 4 vCPUs (Intel Xeon)."]}}